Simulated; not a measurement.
{"material": "amorphous SnO₂", "defect": "C in place of O", "method": "These results are calculated by density functional theory, in the hybrid HSE06 unless a key names another functional. The film is modelled by 6 periodic cells, with no surface, which were chosen from 8 for a low energy and a wide gap. First the learned potential PET-MAD-S 1.6 quenched them from the melt at about 60 K/ps, with springs to keep hot anions from pairing. r²SCAN then aged each by keeping whichever of over 100 local disturbances lowered it, and r²SCAN+rVV10 relaxed it to zero stress. Plain r²SCAN then relaxed its atoms once more. Each site is a random O atom of a cell. The film only relaxes about the defect, and isn't melted or annealed with it, so an impurity that was there during growth may be bonded otherwise. Our plane-wave PAW DFT code relaxed each charge at fixed volume and spin, first in r²SCAN (500 eV) from distorted starts and from the neighbouring charges' structures, and then in HSE06 (450 eV) from the best of those, at the k-point (¼, ¼, ¼), with Γ too for the band edges. Spin–orbit coupling and zero-point motion are left out. Charged cells have Kumagai and Oba's correction, and vertical levels that of Gake et al., both in our own code, with the film's dielectric constants from perturbation theory in r²SCAN, at Γ in one to three of its cells.", "known_error": "In our tests, mostly on vacancies, H and main-group guests in oxides and nitrides, a site's thermodynamic level in HSE06 moved by 0.05 eV in VASP at the same structures (root mean square), by 0.2 in a cell four times as large, and by 0.2 with 60% more starts, which moved a mean of six sites by 0.1. Most hardly moved, and a few by 1 eV or more. Those starts moved HSE06's vertical levels by 0.4 eV, and formation energies in both HSE06 and r²SCAN by 0.2, apart from two sites in Si₃N₄. Where we compared them, HSE06's gaps of such cells lay from about 1.5 eV under measured ones (SiO₂ and AlN) to about 1 over (Nb₂O₅), so whether a level near an edge is in a real film's gap isn't settled.", "check_against_measurements": "In HSE06, eleven vertical levels in amorphous oxides were 0.9 eV from measured absorption, photoemission and detrapping energies (root mean square), which misses our bar of 0.6, though an absorption also has the attraction that these leave out. The error in a change was 1.2 eV, against 2.1 for predicting none. HSE06's thermodynamic levels in two silicate glasses failed against redox potentials in melts: under 80% of pairs were in order, and changes were worse than predicting none. A melt compensates each charge and these cells don't, and the errors follow the defect's charge, by about 1 eV for each unit.", "definitions": "A level is the Fermi level at which two relaxed charges are equal in energy, whatever barrier lies between them. A vertical level keeps the atoms of its first charge, and has no attraction between electron and hole. Each method's edges are its own highest filled and lowest empty levels of the same cell with nothing added. They can be tail states, and they and the film's own traps can lie on the miscoordinated atoms that a fast quench leaves. U is the level at which a charge gains an electron less that at which it loses one. It is given only at sites where every carrier is on or beside the defect, so its mean needn't be the difference of the mean levels. A carrier counts as spread if under about half of it lies in a sphere of 15 atoms' volume. So small a cell can't hold a shallow, hydrogen-like state. A state with no unpaired electron is spin-restricted. Each method has its own state of each charge, which is the lowest that it found, except that one with a spread carrier has to be 0.7 eV lower to count, and one with a carrier trapped elsewhere 0.5 eV. Charges that weren't tried can be lower, as the film itself can trap further carriers. A bond is any contact within 0.45 Å of the covalent radii's sum that no third atom bridges at over 80°. Formation energies have the Fermi level at the method's own valence edge, and exchange atoms with graphite and O₂ molecules. They leave out what the glass itself gained, where undoing the defect shows a gain. An atom's spin or share is that in its Voronoi cell.", "charges_tried": ["+2", "+1", "0", "−1", "−2"], "site": "2 of 6", "place_angstrom": [8.01, 2.98, 4.08], "bonds_of_the_O_that_was_there_in_r2scan": "Sn at 2.05, Sn at 2.08, Sn at 2.26 Å", "the_host_cells_atoms_by_number_of_bonds_in_r2scan": {"O": {"2": 4, "3": 56, "4": 10}, "Sn": {"5": 3, "6": 23, "7": 9}}, "structure_before_relaxing_made_from_the_r2scan_host": {"lattice_angstrom": [[10.684, 0.079, 0.091], [0.08, 10.885, -0.534], [0.09, -0.547, 10.943]], "positions_angstrom": {"O1": [8.54, 5.95, 9.54], "O2": [9.64, 9.65, 10.54], "O3": [2.0, 9.59, 6.61], "O4": [3.53, 5.63, 8.74], "O5": [5.87, 1.41, 10.62], "O6": [6.85, 0.11, 1.26], "O7": [3.87, 0.98, 1.04], "O8": [8.91, 6.04, 1.43], "O9": [4.25, 3.49, 10.02], "O10": [4.95, 7.93, 4.09], "O11": [1.84, 1.67, 6.07], "O12": [7.99, 8.51, 0.15], "O13": [8.83, 10.23, 6.67], "O14": [2.06, 0.23, 3.37], "O15": [10.3, 2.63, 3.07], "O16": [9.16, 7.64, 7.23], "O17": [1.13, 5.46, -0.35], "O18": [10.37, 3.08, 8.44], "O19": [6.33, 6.54, 7.89], "O20": [7.32, 1.77, 6.34], "O21": [7.61, 7.57, 5.33], "O22": [5.47, 6.43, 10.62], "O23": [8.42, 0.75, 9.79], "O24": [5.09, 8.65, 7.17], "O25": [8.56, 5.65, 3.9], "O26": [0.25, 7.4, 5.25], "O27": [2.28, 2.73, 3.47], "O28": [2.45, 8.67, 4.12], "O29": [2.71, 10.86, 9.08], "O30": [10.23, 0.19, 2.75], "O31": [5.16, 9.18, 9.87], "O32": [7.83, -0.03, 3.62], "O33": [2.99, 7.88, 9.74], "O34": [8.17, 4.74, 6.55], "O35": [3.17, 7.04, 6.53], "O36": [9.96, 8.47, 2.33], "O37": [4.56, 3.54, 1.83], "O38": [2.04, 3.08, 0.85], "O39": [3.33, 5.92, 1.43], "O40": [6.21, 5.95, 1.94], "O41": [7.56, 8.81, 8.74], "O42": [4.84, 2.38, 5.44], "O43": [2.49, 4.12, 6.51], "O44": [5.7, 3.92, 7.39], "O45": [1.6, 10.46, 0.39], "O46": [0.34, 8.66, 8.39], "O47": [0.48, 5.07, 2.32], "O48": [5.03, 0.73, 3.43], "O49": [10.56, 10.27, 4.71], "O50": [9.55, 3.29, 11.33], "O51": [2.69, 5.81, 3.93], "O52": [1.7, 7.96, 1.78], "O53": [6.39, -0.06, 8.2], "O54": [0.21, 0.35, 8.24], "O55": [5.79, 5.1, 4.61], "O56": [9.85, 1.99, 6.09], "O57": [2.15, 2.53, 8.98], "O58": [0.2, 1.68, 0.08], "O59": [10.86, 7.25, 10.48], "O60": [7.4, 2.97, 1.64], "O61": [6.3, 10.06, 5.16], "O62": [7.15, 8.34, 2.58], "O63": [0.75, 5.83, 7.62], "O64": [4.14, 1.62, 8.04], "O65": [10.81, 4.8, 5.43], "O66": [3.81, -0.05, 5.98], "O67": [7.86, 2.95, 8.66], "O68": [4.33, 9.07, 1.82], "O69": [6.73, 4.84, -0.43], "Sn70": [3.39, 7.47, 2.79], "Sn71": [6.72, -0.47, 10.16], "Sn72": [9.26, 6.26, 5.73], "Sn73": [3.28, 1.38, 4.55], "Sn74": [2.43, 4.4, 2.45], "Sn75": [11.27, 3.11, 10.31], "Sn76": [6.7, 6.65, 3.78], "Sn77": [5.98, 9.79, 3.19], "Sn78": [-0.05, 9.17, 6.4], "Sn79": [3.5, 9.87, 0.16], "Sn80": [9.11, 4.2, 2.53], "Sn81": [7.84, 2.51, 10.61], "Sn82": [1.68, 6.39, 9.24], "Sn83": [3.55, 2.18, -0.57], "Sn84": [7.34, 6.72, 0.41], "Sn85": [6.68, 3.61, 5.5], "Sn86": [8.7, 9.86, 1.45], "Sn87": [0.61, 3.25, 6.6], "Sn88": [1.08, 1.45, 1.98], "Sn89": [4.81, 7.34, 8.83], "Sn90": [10.78, 6.82, 1.3], "Sn91": [2.24, 0.61, 7.71], "Sn92": [4.94, 5.12, 0.56], "Sn93": [7.27, 4.88, 8.37], "Sn94": [0.85, 9.46, 3.05], "Sn95": [3.68, 8.76, 5.74], "Sn96": [0.62, 10.27, 9.58], "Sn97": [3.81, 3.76, 8.0], "Sn98": [8.89, 1.33, 7.81], "Sn99": [5.7, 1.81, 1.82], "Sn100": [1.74, 5.98, 5.78], "Sn101": [5.56, 0.88, 6.69], "Sn102": [9.27, 7.87, 9.33], "Sn103": [7.16, 8.94, 6.75], "Sn104": [9.19, 1.29, 4.32], "C105": [8.01, 2.98, 4.08]}}, "gap_in_hse06_ev": 2.18, "gap_in_r2scan_ev": 1.09, "levels": [{"charges": "+2/+1", "above_valence_edge_in_hse06_ev": null, "below_conduction_edge_in_hse06_ev": null, "notes_on_hse06": ["Here there is no value, as a carrier is spread over the cell at charge +1."]}, {"charges": "+1/0", "above_valence_edge_in_hse06_ev": null, "below_conduction_edge_in_hse06_ev": null, "notes_on_hse06": ["Here there is no value, as a carrier is spread over the cell at charge +1."]}, {"charges": "0/−1", "above_valence_edge_in_hse06_ev": null, "below_conduction_edge_in_hse06_ev": null, "notes_on_hse06": ["Here there is no value, as a carrier is spread over the cell at charge −1."]}, {"charges": "−1/−2", "above_valence_edge_in_hse06_ev": null, "below_conduction_edge_in_hse06_ev": null, "notes_on_hse06": ["Here there is no value, as a carrier is spread over the cell at charge −1."]}, {"charges": "+2/0", "above_valence_edge_in_hse06_ev": 2.86, "below_conduction_edge_in_hse06_ev": -0.69, "above_valence_edge_in_r2scan_ev": 1.93, "notes_on_hse06": ["Here it lies above the conduction edge, so charge 0 is at best metastable."]}, {"charges": "0/−2", "above_valence_edge_in_hse06_ev": 3.42, "below_conduction_edge_in_hse06_ev": -1.24, "above_valence_edge_in_r2scan_ev": 2.55, "notes_on_hse06": ["Here it lies above the conduction edge, so charge −2 is at best metastable."]}], "vertical_levels": [{"from_charge": "0", "to_charge": "+1", "above_valence_edge_in_hse06_ev": 1.08, "below_conduction_edge_in_hse06_ev": 1.09}, {"from_charge": "−2", "to_charge": "−1", "above_valence_edge_in_hse06_ev": 1.2, "below_conduction_edge_in_hse06_ev": 0.98}], "states_in_hse06": [{"charge": "+2", "unpaired_electrons": 0, "carriers": "on or beside the defect", "lowest_of_the_charges_tried_at_fermi_levels": "throughout the gap", "formation_energy_in_r2scan_ev": 1.16, "correction_included_in_hse06_ev": 0.3, "bonds_of_the_added_C": "O at 1.38, O at 1.38, Sn at 2.23, Sn at 2.30 Å", "new_bonds_between_anions": ["O32–C105 at 1.38 Å", "O60–C105 at 1.37 Å"], "other_minima": [{"uncorrected_energy_over_this_in_hse06_ev": -0.41, "unpaired_electrons": 0, "carriers": "some trapped elsewhere in the film"}], "unpaired_electrons_tried_in_either_method": [0, 2], "starts": {"HSE06": 2, "r²SCAN": 24}, "largest_force_ev_per_angstrom": 0.018, "relaxed_positions_of_atoms_that_moved_over_0.15_angstrom": {"O3": [1.86, 9.6, 6.55], "O5": [6.18, 1.47, 10.97], "O6": [6.97, 0.07, 1.38], "O7": [3.96, 0.99, 0.92], "O8": [9.09, 6.08, 1.44], "O9": [4.42, 3.41, 10.01], "O14": [1.84, 0.25, 3.49], "O15": [10.46, 2.62, 3.25], "O19": [6.39, 6.71, 7.74], "O20": [7.22, 1.88, 6.54], "O22": [5.72, 6.07, 10.29], "O27": [2.41, 2.64, 3.37], "O30": [10.09, 0.12, 2.73], "O32": [7.77, 1.24, 3.83], "O40": [6.11, 6.52, 1.96], "O42": [4.74, 2.29, 5.51], "O44": [5.64, 4.05, 7.27], "O47": [0.66, 5.11, 2.3], "O48": [4.69, 0.52, 3.48], "O50": [9.6, 3.23, 11.46], "O56": [9.78, 2.14, 6.16], "O60": [7.88, 3.13, 2.48], "O62": [7.45, 8.96, 2.81], "O66": [3.71, -0.05, 6.13], "O67": [7.72, 3.12, 8.84], "O69": [6.9, 4.64, 0.43], "Sn73": [3.16, 1.33, 4.66], "Sn74": [2.61, 4.36, 2.46], "Sn77": [5.75, 9.72, 3.25], "Sn80": [9.48, 4.36, 2.56], "Sn84": [7.47, 6.58, 0.4], "Sn85": [6.49, 3.53, 5.34], "Sn87": [0.58, 3.37, 6.74], "Sn90": [10.92, 6.86, 1.22], "Sn93": [7.24, 4.97, 8.18], "Sn99": [5.57, 1.79, 2.05], "Sn104": [9.66, 1.13, 4.46], "C105": [7.19, 2.43, 3.44]}}, {"charge": "+1", "unpaired_electrons": 1, "carriers": "some spread over the cell", "bonds_of_the_added_C": "O at 1.27, O at 1.27, Sn at 2.21 Å", "new_bonds_between_anions": ["O15–C105 at 1.27 Å", "O60–C105 at 1.27 Å"], "shortest_new_or_shortened_unbridged_contacts_between_the_films_cations": ["Sn81–Sn99 at 2.95 Å"], "atoms_with_most_spin": [{"atom": "Sn81", "spin": 0.07, "from_the_added_atom_angstrom": 4.2, "bonds": "O at 2.07, O at 2.09, O at 2.09, O at 2.09, Sn at 2.95 Å"}], "other_minima": [{"uncorrected_energy_over_this_in_hse06_ev": 0.91, "unpaired_electrons": 1, "carriers": "on or beside the defect"}], "unpaired_electrons_tried_in_either_method": [1, 3], "starts": {"HSE06": 3, "r²SCAN": 20}, "largest_force_ev_per_angstrom": 0.031, "relaxed_positions_of_atoms_that_moved_over_0.15_angstrom": {"O2": [9.72, 9.73, 10.39], "O3": [1.92, 9.67, 6.51], "O5": [5.55, 1.17, 10.61], "O7": [3.51, 1.0, 1.12], "O8": [9.07, 6.27, 1.32], "O12": [8.05, 8.67, 0.17], "O13": [8.82, 10.42, 6.48], "O14": [2.21, 0.1, 3.37], "O15": [9.82, 2.86, 3.32], "O18": [10.4, 3.15, 8.62], "O20": [7.24, 1.79, 6.16], "O23": [8.33, 0.79, 9.93], "O27": [2.15, 2.63, 3.37], "O30": [10.42, 0.34, 2.67], "O32": [7.87, -0.33, 3.62], "O35": [2.92, 7.11, 6.65], "O36": [10.05, 8.61, 2.19], "O38": [2.07, 3.23, 0.83], "O40": [6.41, 5.7, 1.96], "O45": [1.61, 10.28, 0.32], "O47": [0.62, 5.25, 2.29], "O50": [9.58, 3.23, 11.55], "O56": [9.79, 2.01, 6.39], "O58": [0.41, 1.67, 0.08], "O59": [10.94, 7.35, 10.35], "O60": [7.71, 3.07, 3.75], "O62": [6.96, 8.1, 2.5], "O67": [7.86, 2.94, 8.84], "Sn75": [11.34, 3.17, 10.43], "Sn80": [9.41, 4.68, 2.46], "Sn81": [7.74, 2.55, 10.89], "Sn82": [1.7, 6.42, 9.09], "Sn84": [7.31, 6.93, 0.55], "Sn85": [6.5, 3.64, 5.62], "Sn86": [8.9, 10.11, 1.32], "Sn88": [1.41, 1.28, 1.85], "Sn90": [10.94, 7.01, 1.16], "Sn96": [0.75, 10.23, 9.53], "Sn98": [9.08, 1.46, 8.18], "Sn104": [8.84, 0.6, 5.15], "C105": [8.78, 2.41, 3.88]}}, {"charge": "0", "unpaired_electrons": 0, "carriers": "on or beside the defect", "formation_energy_in_r2scan_ev": 5.02, "bonds_of_the_added_C": "O at 1.39, Sn at 2.20, Sn at 2.23, Sn at 2.30 Å", "new_bonds_between_anions": ["O60–C105 at 1.39 Å"], "other_minima": [{"uncorrected_energy_over_this_in_hse06_ev": 0.17, "unpaired_electrons": 0, "carriers": "some spread over the cell"}], "unpaired_electrons_tried_in_either_method": [0, 2], "starts": {"HSE06": 2, "r²SCAN": 23}, "largest_force_ev_per_angstrom": 0.025, "relaxed_positions_of_atoms_that_moved_over_0.15_angstrom": {"O3": [2.0, 9.46, 6.74], "O5": [6.3, 1.54, 11.02], "O7": [4.04, 1.03, 0.99], "O8": [9.07, 6.22, 1.37], "O9": [4.42, 3.35, 10.03], "O15": [10.26, 2.82, 3.15], "O18": [10.44, 3.49, 8.43], "O20": [7.17, 1.75, 6.14], "O30": [10.11, 0.32, 2.88], "O32": [7.8, -0.27, 3.78], "O34": [8.06, 4.72, 6.4], "O35": [3.31, 6.94, 6.45], "O42": [4.68, 2.35, 5.44], "O43": [2.39, 4.1, 6.63], "O45": [1.59, 10.64, 0.38], "O46": [0.12, 8.89, 8.41], "O47": [0.65, 5.24, 2.27], "O48": [4.85, 0.52, 3.53], "O49": [10.68, 10.19, 4.84], "O53": [6.52, 0.28, 8.31], "O54": [0.25, 0.57, 8.3], "O55": [5.64, 5.29, 4.6], "O56": [9.67, 1.95, 6.05], "O57": [2.18, 2.63, 9.09], "O58": [0.16, 1.85, 0.16], "O60": [7.71, 3.5, 2.27], "O61": [6.23, 10.0, 5.3], "O63": [0.83, 6.22, 7.59], "Sn74": [2.6, 4.39, 2.5], "Sn75": [11.24, 3.24, 10.23], "Sn80": [9.46, 4.51, 2.43], "Sn83": [3.33, 2.26, -0.43], "Sn85": [6.41, 3.62, 5.27], "Sn87": [0.51, 3.12, 6.57], "Sn88": [0.94, 1.52, 2.08], "Sn90": [10.92, 7.0, 1.23], "Sn96": [0.46, 10.47, 9.61], "Sn98": [8.53, 1.17, 7.68], "Sn99": [5.71, 1.74, 2.09], "Sn103": [7.17, 8.78, 6.76], "Sn104": [8.86, 1.44, 4.2], "C105": [7.25, 2.72, 3.33]}}, {"charge": "−1", "unpaired_electrons": 1, "carriers": "some spread over the cell", "bonds_of_the_added_C": "O at 1.39, Sn at 2.20, Sn at 2.23, Sn at 2.30 Å", "new_bonds_between_anions": ["O60–C105 at 1.39 Å"], "atoms_with_most_spin": [{"atom": "C105", "spin": 0.03}], "other_minima": [{"uncorrected_energy_over_this_in_hse06_ev": 0.93, "unpaired_electrons": 1, "carriers": "on or beside the defect"}, {"uncorrected_energy_over_this_in_hse06_ev": 0.99, "unpaired_electrons": 1, "carriers": "on or beside the defect"}], "unpaired_electrons_tried_in_either_method": [1], "starts": {"HSE06": 3, "r²SCAN": 22}, "largest_force_ev_per_angstrom": 0.029, "relaxed_positions_of_atoms_that_moved_over_0.15_angstrom": {"O3": [1.99, 9.46, 6.73], "O5": [6.29, 1.54, 11.02], "O7": [4.03, 1.02, 0.99], "O8": [9.07, 6.22, 1.37], "O9": [4.41, 3.36, 10.02], "O15": [10.26, 2.81, 3.14], "O18": [10.45, 3.51, 8.44], "O20": [7.18, 1.74, 6.15], "O30": [10.11, 0.32, 2.87], "O32": [7.8, -0.28, 3.78], "O34": [8.07, 4.71, 6.4], "O35": [3.31, 6.94, 6.45], "O42": [4.68, 2.35, 5.45], "O45": [1.59, 10.63, 0.38], "O46": [0.12, 8.89, 8.4], "O47": [0.65, 5.24, 2.27], "O48": [4.85, 0.51, 3.54], "O49": [10.67, 10.18, 4.83], "O53": [6.53, 0.27, 8.31], "O54": [0.23, 0.57, 8.29], "O55": [5.64, 5.28, 4.61], "O56": [9.67, 1.95, 6.06], "O58": [0.16, 1.85, 0.14], "O60": [7.7, 3.5, 2.27], "O61": [6.23, 9.99, 5.3], "O63": [0.83, 6.21, 7.58], "Sn74": [2.6, 4.39, 2.48], "Sn80": [9.46, 4.51, 2.43], "Sn83": [3.34, 2.25, -0.45], "Sn85": [6.41, 3.61, 5.27], "Sn87": [0.51, 3.13, 6.58], "Sn88": [0.94, 1.52, 2.07], "Sn90": [10.92, 6.99, 1.23], "Sn96": [0.46, 10.46, 9.6], "Sn98": [8.55, 1.16, 7.69], "Sn99": [5.71, 1.74, 2.09], "Sn103": [7.17, 8.77, 6.77], "Sn104": [8.86, 1.43, 4.2], "C105": [7.25, 2.71, 3.32]}}, {"charge": "−2", "unpaired_electrons": 0, "formation_energy_in_r2scan_ev": 10.12, "correction_included_in_hse06_ev": 0.37, "bonds_of_the_added_C": "Sn at 2.15, Sn at 2.15, Sn at 2.18, Sn at 2.30 Å", "other_minima": [{"uncorrected_energy_over_this_in_hse06_ev": -0.23, "unpaired_electrons": 0, "carriers": "some spread over the cell"}], "unpaired_electrons_tried_in_either_method": [0], "starts": {"HSE06": 2, "r²SCAN": 7}, "largest_force_ev_per_angstrom": 0.035, "relaxed_positions_of_atoms_that_moved_over_0.15_angstrom": {"O3": [2.09, 9.72, 6.64], "O5": [5.83, 1.36, 10.45], "O6": [7.09, 0.36, 1.22], "O7": [3.38, 0.89, 1.31], "O15": [10.51, 2.66, 3.0], "O16": [9.01, 7.58, 7.3], "O26": [0.19, 7.45, 5.38], "O27": [2.47, 2.71, 3.41], "O29": [2.82, 11.11, 9.18], "O32": [7.86, -0.28, 3.59], "O35": [3.04, 7.12, 6.6], "O37": [4.81, 3.18, 1.61], "O39": [3.43, 5.74, 1.65], "O40": [6.25, 5.77, 1.94], "O42": [4.95, 2.28, 5.3], "O45": [1.48, 10.24, 0.35], "O47": [0.35, 5.15, 2.35], "O48": [5.08, 0.55, 3.33], "O50": [9.69, 3.34, 11.18], "O51": [2.53, 5.83, 4.0], "O57": [2.08, 2.73, 8.68], "O58": [0.36, 1.66, 0.06], "O60": [7.52, 3.24, 1.36], "O62": [6.98, 8.13, 2.54], "O64": [4.18, 1.68, 7.85], "O66": [3.93, -0.14, 5.84], "O67": [7.87, 3.05, 8.53], "O69": [6.65, 4.88, -0.57], "Sn74": [2.18, 4.43, 2.57], "Sn78": [0.05, 9.3, 6.4], "Sn81": [7.94, 2.63, 10.43], "Sn83": [3.81, 2.19, -0.09], "Sn86": [8.77, 9.96, 1.34], "Sn88": [1.25, 1.41, 1.92], "Sn91": [2.35, 0.74, 7.8], "Sn99": [6.35, 1.97, 2.41], "C105": [7.8, 2.78, 3.83]}}]}